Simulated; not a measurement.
{"formula": "Fe3Ni", "space_group": "Cmmm", "property": "magnetic moments under pressure", "method": {"name": "r²SCAN, from cells of slightly less and more volume with the shape and atoms relaxed, at 0 K", "program": "dft", "known_error": "In our tests of r²SCAN on three strongly magnetic metals, the net moment's fall with pressure was within 12% of the measured one in two of them, but three times too small in YFe₂, and in 29 crystals whose d ln m/d ln V was 1 or more, another meta-GGA found no magnetic order in half, and typically differed by a factor of two in the rest."}, "notes": ["The remaining notes are on the crystal's structure and ground state.", "r²SCAN puts the magnetic metals Cr, Fe and Co too low in energy beside many of their compounds, so one that has been made can seem unstable, most of all where that element is among its competing phases.", "r²SCAN can give a metal moments that are too large, or that the real one lacks, and can choose the wrong order."], "structure": {"cell": {"a": 3.021, "b": 3.912, "c": 7.776}, "sites": [["Fe", "2a", 0, 0, 0], ["Fe", "4l", 0, 0.5, 0.2563], ["Ni", "2d", 0, 0, 0.5]], "relaxed_in": "r²SCAN", "starting_structure": "a calculated one from the Materials Project"}, "values": {"log_moment_slope_with_log_volume": 0.54, "hydrostatic_bulk_modulus_GPa": 180}, "ground_state": {"method": "r²SCAN", "program": "dft", "energy_above_hull_meV_per_atom": 38, "magnetic_order": "ferromagnetic"}, "notes_on_the_results": {"notes": ["With 2% less and more volume (steps of 0.02 in ln V), and the shape and atoms relaxed, in the same magnetic order, the pressure changes by +3.75 and −3.44 GPa, which is a bulk modulus of 180 GPa. Each 1% of volume changes a by 0.82%, b by 0.12% and c by 0.06%.", "The integral of the spin density's size, which is 2.49 μB per atom, changes by −1.12% when squeezed and by +1.04% when stretched, so d ln m/d ln V is 0.54. The net moment changes by −0.085 and +0.076 μB per formula unit.", "The remaining notes are on the crystal's structure and ground state.", "Another structure of this formula, one built by analogy with a form of Fe₃Co, in space group P4/mmm, lies 13 meV per atom below the crystal."]}, "run_times": {"this_property": ["r²SCAN relaxation in a fixed cell, 8 runs (4 atoms, 4,840 k-points, spin-polarised): from 11 s (1 step) to 42 s (3 steps) on 16 vCPUs, summing to 3.5 min."]}}